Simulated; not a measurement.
{"formula": "Sc3NSe", "space_group": "Cmcm", "property": "band gap", "method": {"name": "HSE06, without phonons or spin–orbit coupling", "program": "dft", "known_error": "In our tests HSE06 closed several narrow gaps, of up to 0.3 eV, and an optical one of 0.75 eV. A zero can also be false where the real crystal has a lower symmetry."}, "notes": ["The calculation keeps the crystal's symmetry, so it could miss a gap that needs orbitals or charges to order, or atoms to pair."], "values": {"band_gap_eV": 0.0}, "structure": {"cell": {"a": 3.464, "b": 11.093, "c": 8.496}, "sites": [["Sc", "4c", 0, 0.0554, 0.25], ["Sc", "8f", 0, 0.3754, 0.0489], ["N", "4a", 0, 0, 0], ["Se", "4c", 0, 0.7485, 0.25]], "relaxed_in": "r²SCAN", "starting_structure": "a calculated one from the Alexandria database"}, "ground_state": {"method": "r²SCAN", "program": "dft", "energy_above_hull_meV_per_atom": 63, "band_gap_eV": 0.0, "magnetic_order": "none"}, "run_times": {"this_property": ["HSE06 single point with band energies (10 atoms, 96 k-points, bands at 11 k-points): 28 s on 16 vCPUs (AMD EPYC)."]}}